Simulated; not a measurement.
{"material": "amorphous Si₀.₅Y₀.₅O₁.₂₇N₀.₃₂ on GaN", "family": "amorphous insulators on GaN and silicon carbide", "design": {"channel": "GaN", "host": "Y", "guest": "Si", "share": 0.5, "nitrogen": 0.2}, "what": "one periodic stack of amorphous Si₀.₅Y₀.₅O₁.₂₇N₀.₃₂ and GaN(0001), with two interfaces", "formula": "Ga120Y22H18N136O62Si22", "method": "Quenched from the melt with the learned potential PET-MAD, and partly relaxed in r²SCAN with the channel's inner planes held. The barriers use this stack's line-up, HSE06 edges for the channel, and dielectric-dependent PBE0 edges for the vibrating glass. The channel is two mirrored halves, whose backs are capped with hydrogen and face each other across a gap.", "check_against_measurements": {"summary": "Barriers for holes were compared with 18 photoemission values from three groups, mostly of simple oxides on GaN. A change of insulator within one group's values was 0.63 eV off, against 1.03 eV for predicting no change, but among the metal oxides alone it was hardly better than predicting no change. Barriers for electrons failed the same check (1.6 eV off, no better than no change), and oxynitrides, the interface's own dipole and the other properties are unchecked.", "properties": {"barrier for holes": {"bar": "missed, with an error in a change of 0.63 eV, where 0.5 was allowed and predicting no change gives 1.03", "least_change_taken_as_resolved": "0.65 eV"}}, "failed": {"barrier for electrons": "an error in a change of 1.63 eV, against a bar of 0.50 and 1.60 for predicting no change"}}, "known_limit": "Against 12 measured cases on GaN and SiC, ten of this method's conduction edges were within about 0.8 eV, as often high as low. MgO's was about 3 eV too low, and that of an oxide of Al and Ti 1.5 eV too high. So a change in the barrier for electrons between insulators was no better than predicting none.", "caveats": ["By our own rule, a cell is partly crystallised if its cations' strongest Bragg peak is over half a perfect crystal's. Glassy ones have 0.15 to 0.4 of it, and some lie between.", "The hybrid's gaps of these glasses can miss those of real films by about 2 eV either way. Silica's is 9.9 eV against a measured 8.9 (Afanas'ev and Stesmans, 2000), and MgO's barriers on GaN are 2.3 eV for holes and 0.1 for electrons, against a measured 1.2 and 2.8 (Supardan and colleagues, 2019)."], "against_photoemission": "This very pair wasn't compared. In the check's SiO₂ on GaN, the barrier for holes is within 0.1 eV of the median of 2 series of measurements (whose values span 1.2 eV). Nitrogen moves the valence edge, and this design may miss by another amount.", "quench_ps": 13.8, "partly_crystallised": false, "strongest_bragg_peak_of_the_cations": 0.22, "barriers_ev": {"electrons": 2.259, "holes": 0.328}, "r2scan_gap_at_one_k_point_ev": 1.567, "largest_force_left_ev_angstrom": 0.062, "structure_from_learned_potential": {"lattice_angstrom": [[9.567, 5.524, 0.0], [-9.567, 5.524, 0.0], [0.0, 0.0, 45.894]], "sites_fractional": [["Ga", 0.0044, 0.4944, 0.6111], ["Ga", 0.1735, 0.8362, 0.6108], ["Ga", 0.0079, 0.0002, 0.6054], ["Ga", 0.169, 0.3297, 0.6098], ["Ga", 0.3373, 0.665, 0.61], ["Ga", 0.3388, 0.1696, 0.6132], ["Ga", 0.504, 0.5026, 0.6142], ["Ga", 0.6759, 0.8321, 0.6092], ["Ga", 0.507, 0.0075, 0.6119], ["Ga", 0.6753, 0.3366, 0.6145], ["Ga", 0.8409, 0.6615, 0.6127], ["Ga", 0.8352, 0.1611, 0.6101], ["N", 0.1705, 0.667, 0.5981], ["N", 0.3386, 0.0027, 0.597], ["N", 0.1743, 0.1682, 0.5958], ["N", 0.3378, 0.4983, 0.5977], ["N", 0.5072, 0.8358, 0.5986], ["N", 0.5058, 0.337, 0.5996], ["N", 0.6723, 0.662, 0.5984], ["N", 0.8385, 0.9981, 0.595], ["N", 0.673, 0.1702, 0.5976], ["N", 0.8397, 0.4992, 0.597], ["N", 0.003, 0.8284, 0.597], ["N", 0.0031, 0.3291, 0.596], ["Ga", 0.1664, 0.6664, 0.5549], ["Ga", 0.3342, 0.001, 0.5549], ["Ga", 0.1691, 0.1681, 0.5538], ["Ga", 0.3345, 0.4995, 0.5548], ["Ga", 0.5011, 0.8346, 0.5551], ["Ga", 0.5012, 0.334, 0.5562], ["Ga", 0.6673, 0.6648, 0.5552], ["Ga", 0.8334, 0.0004, 0.5532], ["Ga", 0.6675, 0.168, 0.5551], ["Ga", 0.8335, 0.4992, 0.5551], ["Ga", 0.9997, 0.8308, 0.5542], ["Ga", 0.0001, 0.3329, 0.5542], ["N", 0.0, 0.5, 0.5408], ["N", 0.1667, 0.8333, 0.5408], ["N", 0.0, 0.0, 0.5408], ["N", 0.1667, 0.3333, 0.5408], ["N", 0.3333, 0.6667, 0.5408], ["N", 0.3333, 0.1667, 0.5408], ["N", 0.5, 0.5, 0.5408], ["N", 0.6667, 0.8333, 0.5408], ["N", 0.5, 0.0, 0.5408], ["N", 0.6667, 0.3333, 0.5408], ["N", 0.8333, 0.6667, 0.5408], ["N", 0.8333, 0.1667, 0.5408], ["Ga", 0.0, 0.5, 0.4982], ["Ga", 0.1667, 0.8333, 0.4982], ["Ga", 0.0, 0.0, 0.4982], ["Ga", 0.1667, 0.3333, 0.4982], ["Ga", 0.3333, 0.6667, 0.4982], ["Ga", 0.3333, 0.1667, 0.4982], ["Ga", 0.5, 0.5, 0.4982], ["Ga", 0.6667, 0.8333, 0.4982], ["Ga", 0.5, 0.0, 0.4982], ["Ga", 0.6667, 0.3333, 0.4982], ["Ga", 0.8333, 0.6667, 0.4982], ["Ga", 0.8333, 0.1667, 0.4982], ["N", 0.1667, 0.6667, 0.4842], ["N", 0.3333, 1.0, 0.4842], ["N", 0.1667, 0.1667, 0.4842], ["N", 0.3333, 0.5, 0.4842], ["N", 0.5, 0.8333, 0.4842], ["N", 0.5, 0.3333, 0.4842], ["N", 0.6667, 0.6667, 0.4842], ["N", 0.8333, 1.0, 0.4842], ["N", 0.6667, 0.1667, 0.4842], ["N", 0.8333, 0.5, 0.4842], ["N", 0.0, 0.8333, 0.4842], ["N", 1.0, 0.3333, 0.4842], ["Ga", 0.1667, 0.6667, 0.4416], ["Ga", 0.3333, 1.0, 0.4416], ["Ga", 0.1667, 0.1667, 0.4416], ["Ga", 0.3333, 0.5, 0.4416], ["Ga", 0.5, 0.8333, 0.4416], ["Ga", 0.5, 0.3333, 0.4416], ["Ga", 0.6667, 0.6667, 0.4416], ["Ga", 0.8333, 1.0, 0.4416], ["Ga", 0.6667, 0.1667, 0.4416], ["Ga", 0.8333, 0.5, 0.4416], ["Ga", 0.0, 0.8333, 0.4416], ["Ga", 1.0, 0.3333, 0.4416], ["N", 0.0, 0.5, 0.4276], ["N", 0.1667, 0.8333, 0.4276], ["N", 0.0, 0.0, 0.4276], ["N", 0.1667, 0.3333, 0.4276], ["N", 0.3333, 0.6667, 0.4276], ["N", 0.3333, 0.1667, 0.4276], ["N", 0.5, 0.5, 0.4276], ["N", 0.6667, 0.8333, 0.4276], ["N", 0.5, 0.0, 0.4276], ["N", 0.6667, 0.3333, 0.4276], ["N", 0.8333, 0.6667, 0.4276], ["N", 0.8333, 0.1667, 0.4276], ["Ga", 0.0, 0.5, 0.385], ["Ga", 0.1667, 0.8333, 0.385], ["Ga", 0.0, 0.0, 0.385], ["Ga", 0.1667, 0.3333, 0.385], ["Ga", 0.3333, 0.6667, 0.385], ["Ga", 0.3333, 0.1667, 0.385], ["Ga", 0.5, 0.5, 0.385], ["Ga", 0.6667, 0.8333, 0.385], ["Ga", 0.5, 0.0, 0.385], ["Ga", 0.6667, 0.3333, 0.385], ["Ga", 0.8333, 0.6667, 0.385], ["Ga", 0.8333, 0.1667, 0.385], ["N", 0.1667, 0.6667, 0.371], ["N", 0.3333, 1.0, 0.371], ["N", 0.1667, 0.1667, 0.371], ["N", 0.3333, 0.5, 0.371], ["N", 0.5, 0.8333, 0.371], ["N", 0.5, 0.3333, 0.371], ["N", 0.6667, 0.6667, 0.371], ["N", 0.8333, 1.0, 0.371], ["N", 0.6667, 0.1667, 0.371], ["N", 0.8333, 0.5, 0.371], ["N", 0.0, 0.8333, 0.371], ["N", 1.0, 0.3333, 0.371], ["H", 0.3333, 1.0, 0.3488], ["H", 0.1667, 0.1667, 0.3488], ["H", 0.3333, 0.5, 0.3488], ["H", 0.5, 0.8333, 0.3488], ["H", 0.6667, 0.6667, 0.3488], ["H", 0.6667, 0.1667, 0.3488], ["H", 0.8333, 0.5, 0.3488], ["H", 0.0, 0.8333, 0.3488], ["H", 1.0, 0.3333, 0.3488], ["Ga", 0.0001, 0.5048, 0.002], ["Ga", 0.1659, 0.8365, 0.0041], ["Ga", 0.001, 0.9992, 0.0018], ["Ga", 0.168, 0.3269, 0.9997], ["Ga", 0.3275, 0.6677, 0.9988], ["Ga", 0.3387, 0.166, 0.0018], ["Ga", 0.4984, 0.5034, 0.9992], ["Ga", 0.6638, 0.8326, 0.0016], ["Ga", 0.5043, 0.0002, 0.9983], ["Ga", 0.6698, 0.3351, 0.9996], ["Ga", 0.8327, 0.6705, 0.9968], ["Ga", 0.8356, 0.1704, 0.9991], ["N", 0.1643, 0.6683, 0.0159], ["N", 0.3386, 0.9994, 0.0147], ["N", 0.1689, 0.1655, 0.0153], ["N", 0.3304, 0.4994, 0.0128], ["N", 0.4956, 0.8317, 0.0139], ["N", 0.5037, 0.3384, 0.0135], ["N", 0.6659, 0.6658, 0.0136], ["N", 0.8345, 0.0031, 0.0134], ["N", 0.6684, 0.1676, 0.0134], ["N", 0.8325, 0.5041, 0.0135], ["N", 0.9962, 0.8317, 0.0147], ["N", 0.0038, 0.3361, 0.0124], ["Ga", 0.167, 0.6666, 0.0575], ["Ga", 0.335, 0.0002, 0.0571], ["Ga", 0.1671, 0.1668, 0.0573], ["Ga", 0.3332, 0.5002, 0.056], ["Ga", 0.4987, 0.8332, 0.0563], ["Ga", 0.501, 0.3347, 0.0564], ["Ga", 0.667, 0.6661, 0.0562], ["Ga", 0.8335, 0.0007, 0.0565], ["Ga", 0.6665, 0.1665, 0.0562], ["Ga", 0.8328, 0.5012, 0.0562], ["Ga", 0.9984, 0.8323, 0.057], ["Ga", 0.0007, 0.3334, 0.0562], ["N", 0.0, 0.5, 0.0705], ["N", 0.1667, 0.8333, 0.0705], ["N", 0.0, 0.0, 0.0705], ["N", 0.1667, 0.3333, 0.0705], ["N", 0.3333, 0.6667, 0.0705], ["N", 0.3333, 0.1667, 0.0705], ["N", 0.5, 0.5, 0.0705], ["N", 0.6667, 0.8333, 0.0705], ["N", 0.5, 0.0, 0.0705], ["N", 0.6667, 0.3333, 0.0705], ["N", 0.8333, 0.6667, 0.0705], ["N", 0.8333, 0.1667, 0.0705], ["Ga", 0.0, 0.5, 0.1132], ["Ga", 0.1667, 0.8333, 0.1132], ["Ga", 0.0, 0.0, 0.1132], ["Ga", 0.1667, 0.3333, 0.1132], ["Ga", 0.3333, 0.6667, 0.1132], ["Ga", 0.3333, 0.1667, 0.1132], ["Ga", 0.5, 0.5, 0.1132], ["Ga", 0.6667, 0.8333, 0.1132], ["Ga", 0.5, 0.0, 0.1132], ["Ga", 0.6667, 0.3333, 0.1132], ["Ga", 0.8333, 0.6667, 0.1132], ["Ga", 0.8333, 0.1667, 0.1132], ["N", 0.1667, 0.6667, 0.1271], ["N", 0.3333, 1.0, 0.1271], ["N", 0.1667, 0.1667, 0.1271], ["N", 0.3333, 0.5, 0.1271], ["N", 0.5, 0.8333, 0.1271], ["N", 0.5, 0.3333, 0.1271], ["N", 0.6667, 0.6667, 0.1271], ["N", 0.8333, 1.0, 0.1271], ["N", 0.6667, 0.1667, 0.1271], ["N", 0.8333, 0.5, 0.1271], ["N", 0.0, 0.8333, 0.1271], ["N", 1.0, 0.3333, 0.1271], ["Ga", 0.1667, 0.6667, 0.1698], ["Ga", 0.3333, 1.0, 0.1698], ["Ga", 0.1667, 0.1667, 0.1698], ["Ga", 0.3333, 0.5, 0.1698], ["Ga", 0.5, 0.8333, 0.1698], ["Ga", 0.5, 0.3333, 0.1698], ["Ga", 0.6667, 0.6667, 0.1698], ["Ga", 0.8333, 1.0, 0.1698], ["Ga", 0.6667, 0.1667, 0.1698], ["Ga", 0.8333, 0.5, 0.1698], ["Ga", 0.0, 0.8333, 0.1698], ["Ga", 1.0, 0.3333, 0.1698], ["N", 0.0, 0.5, 0.1837], ["N", 0.1667, 0.8333, 0.1837], ["N", 0.0, 0.0, 0.1837], ["N", 0.1667, 0.3333, 0.1837], ["N", 0.3333, 0.6667, 0.1837], ["N", 0.3333, 0.1667, 0.1837], ["N", 0.5, 0.5, 0.1837], ["N", 0.6667, 0.8333, 0.1837], ["N", 0.5, 0.0, 0.1837], ["N", 0.6667, 0.3333, 0.1837], ["N", 0.8333, 0.6667, 0.1837], ["N", 0.8333, 0.1667, 0.1837], ["Ga", 0.0, 0.5, 0.2264], ["Ga", 0.1667, 0.8333, 0.2264], ["Ga", 0.0, 0.0, 0.2264], ["Ga", 0.1667, 0.3333, 0.2264], ["Ga", 0.3333, 0.6667, 0.2264], ["Ga", 0.3333, 0.1667, 0.2264], ["Ga", 0.5, 0.5, 0.2264], ["Ga", 0.6667, 0.8333, 0.2264], ["Ga", 0.5, 0.0, 0.2264], ["Ga", 0.6667, 0.3333, 0.2264], ["Ga", 0.8333, 0.6667, 0.2264], ["Ga", 0.8333, 0.1667, 0.2264], ["N", 0.1667, 0.6667, 0.2403], ["N", 0.3333, 1.0, 0.2403], ["N", 0.1667, 0.1667, 0.2403], ["N", 0.3333, 0.5, 0.2403], ["N", 0.5, 0.8333, 0.2403], ["N", 0.5, 0.3333, 0.2403], ["N", 0.6667, 0.6667, 0.2403], ["N", 0.8333, 1.0, 0.2403], ["N", 0.6667, 0.1667, 0.2403], ["N", 0.8333, 0.5, 0.2403], ["N", 0.0, 0.8333, 0.2403], ["N", 1.0, 0.3333, 0.2403], ["H", 0.3333, 1.0, 0.2625], ["H", 0.1667, 0.1667, 0.2625], ["H", 0.3333, 0.5, 0.2625], ["H", 0.5, 0.8333, 0.2625], ["H", 0.6667, 0.6667, 0.2625], ["H", 0.6667, 0.1667, 0.2625], ["H", 0.8333, 0.5, 0.2625], ["H", 0.0, 0.8333, 0.2625], ["H", 1.0, 0.3333, 0.2625], ["O", 0.6726, 0.5153, 0.9122], ["O", 0.8658, 0.4793, 0.8887], ["O", 0.8916, 0.9356, 0.775], ["Y", 0.0196, 0.9427, 0.7363], ["Si", 0.643, 0.6103, 0.8497], ["Y", 0.3368, 0.9698, 0.9332], ["O", 0.3961, 0.4417, 0.7787], ["N", 0.5057, 0.9811, 0.77], ["Si", 0.0618, 0.2421, 0.7643], ["O", 0.7585, 0.5012, 0.7511], ["N", 0.2958, 0.586, 0.8061], ["O", 0.488, 0.5644, 0.8361], ["Si", 0.5464, 0.7379, 0.729], ["Si", 0.2175, 0.1995, 0.8888], ["N", 0.0528, 0.9111, 0.8178], ["O", 0.8978, 0.7295, 0.7182], ["N", 0.6927, 0.3615, 0.6552], ["Y", 0.2772, 0.8184, 0.75], ["Y", 0.0859, 0.59, 0.8727], ["N", 0.0735, 0.4, 0.8499], ["O", 0.6138, 0.1309, 0.8198], ["O", 0.0564, 0.1826, 0.8854], ["O", 0.651, 0.4682, 0.8555], ["N", 0.1477, 0.4225, 0.7618], ["Si", 0.172, 0.0038, 0.6629], ["O", 0.2073, 0.784, 0.7993], ["O", 0.9942, 0.5365, 0.9603], ["Si", 0.1844, 0.139, 0.9487], ["Si", 0.8743, 0.9945, 0.6604], ["Si", 0.8533, 0.486, 0.6658], ["O", 0.5059, 0.5509, 0.655], ["O", 0.0201, 0.9953, 0.6479], ["O", 0.4023, 0.6678, 0.7505], ["Y", 0.652, 0.6885, 0.9295], ["N", 0.3348, 0.1511, 0.9611], ["O", 0.8414, 0.1868, 0.9581], ["Si", 0.4676, 0.8134, 0.8865], ["Y", 0.3786, 0.8514, 0.6783], ["Si", 0.9934, 0.3068, 0.6614], ["N", 0.5193, 0.7533, 0.6928], ["O", 0.6802, 0.3401, 0.9593], ["O", 0.0389, 0.0087, 0.9619], ["Y", 0.8292, 0.9232, 0.8694], ["Y", 0.1059, 0.5057, 0.7175], ["Si", 0.4337, 0.6808, 0.8279], ["N", 0.1053, 0.1824, 0.7946], ["O", 0.8888, 0.1826, 0.7624], ["O", 0.0916, 0.1754, 0.7343], ["O", 0.1564, 0.8209, 0.9626], ["O", 0.992, 0.6432, 0.8357], ["N", 0.3109, 0.1594, 0.6538], ["N", 0.2736, 0.648, 0.9595], ["O", 0.6625, 0.8925, 0.7408], ["Y", 0.9894, 0.8439, 0.9255], ["Y", 0.5192, 0.2034, 0.6808], ["O", 0.7852, 0.7114, 0.8304], ["O", 0.8298, 0.9048, 0.9165], ["Si", 0.1962, 0.9253, 0.7998], ["O", 0.8702, 0.0178, 0.826], ["O", 0.4059, 0.0049, 0.7173], ["O", 0.6068, 0.6305, 0.7284], ["O", 0.5067, 0.0318, 0.6514], ["Y", 0.7264, 0.7016, 0.6864], ["Y", 0.854, 0.36, 0.9321], ["O", 0.2334, 0.7186, 0.7083], ["Si", 0.5282, 0.1006, 0.7424], ["Y", 0.243, 0.2659, 0.694], ["Y", 0.2872, 0.4893, 0.932], ["Si", 0.7046, 0.4396, 0.8862], ["O", 0.4844, 0.5061, 0.9574], ["O", 0.1818, 0.949, 0.7648], ["O", 0.6089, 0.272, 0.8952], ["O", 0.1492, 0.0168, 0.6968], ["O", 0.3366, 0.6613, 0.6504], ["O", 0.8357, 0.2063, 0.8881], ["Y", 0.2436, 0.3487, 0.8259], ["Y", 0.8123, 0.1073, 0.7188], ["O", 0.6338, 0.9323, 0.8808], ["Y", 0.6206, 0.1184, 0.8658], ["O", 0.1817, 0.868, 0.6517], ["O", 0.4563, 0.7083, 0.9118], ["O", 0.8601, 0.6368, 0.654], ["O", 0.9629, 0.8147, 0.8735], ["Si", 0.9861, 0.0157, 0.8038], ["O", 0.3733, 0.7174, 0.8586], ["N", 0.0395, 0.6147, 0.7519], ["O", 0.4228, 0.9341, 0.8922], ["O", 0.8637, 0.9558, 0.6949], ["O", 0.7473, 0.8487, 0.6473], ["O", 0.3314, 0.3449, 0.906], ["O", 0.6608, 0.703, 0.8778], ["O", 0.8921, 0.5047, 0.7013], ["Si", 0.1433, 0.6719, 0.9496], ["O", 0.177, 0.2839, 0.9581], ["O", 0.1422, 0.3209, 0.6501], ["N", 0.9792, 0.4502, 0.6517], ["O", 0.3481, 0.0479, 0.8119], ["O", 0.5172, 0.0062, 0.9571], ["Si", 0.3177, 0.5289, 0.7729], ["O", 0.0727, 0.4181, 0.9079], ["Y", 0.0702, 0.5564, 0.7968], ["Si", 0.8975, 0.5926, 0.7333], ["Si", 0.4969, 0.1002, 0.7941], ["Y", 0.5409, 0.4146, 0.75], ["O", 0.1365, 0.7174, 0.9154], ["Si", 0.9521, 0.7655, 0.8393], ["Y", 0.7044, 0.9746, 0.7875], ["O", 0.2705, 0.2137, 0.8561], ["O", 0.5713, 0.8181, 0.8182], ["O", 0.295, 0.4868, 0.6953], ["O", 0.658, 0.1727, 0.7187], ["O", 0.8348, 0.7022, 0.9572], ["O", 0.651, 0.8333, 0.9623], ["Si", 0.4108, 0.6036, 0.6738], ["Si", 0.0076, 0.3, 0.88], ["N", 0.5196, 0.2139, 0.7668], ["Y", 0.5056, 0.3357, 0.9363], ["Y", 0.704, 0.0012, 0.9349], ["O", 0.9925, 0.2932, 0.6967], ["N", 0.1863, 0.0708, 0.9138], ["O", 0.4446, 0.3145, 0.7088], ["N", 0.8655, 0.1389, 0.6509]]}, "structure_after_r2scan": {"lattice_angstrom": [[9.567, 5.524, 0.0], [-9.567, 5.524, 0.0], [0.0, 0.0, 45.894]], "sites_fractional": [["Ga", 0.0002, 0.4951, 0.6112], ["Ga", 0.1697, 0.8373, 0.611], ["Ga", 0.0039, 0.0004, 0.6059], ["Ga", 0.1649, 0.3302, 0.6103], ["Ga", 0.3338, 0.6657, 0.6102], ["Ga", 0.3344, 0.1695, 0.6136], ["Ga", 0.5004, 0.5035, 0.6145], ["Ga", 0.6722, 0.8323, 0.6093], ["Ga", 0.5036, 0.0085, 0.6123], ["Ga", 0.671, 0.3374, 0.6147], ["Ga", 0.8372, 0.6621, 0.6128], ["Ga", 0.8321, 0.1618, 0.61], ["N", 0.1671, 0.6679, 0.5982], ["N", 0.3352, 0.0031, 0.5971], ["N", 0.17, 0.1685, 0.5961], ["N", 0.3343, 0.4986, 0.598], ["N", 0.5041, 0.8364, 0.5986], ["N", 0.5017, 0.3372, 0.5997], ["N", 0.6691, 0.6625, 0.5984], ["N", 0.8353, 0.9985, 0.595], ["N", 0.67, 0.171, 0.5977], ["N", 0.8362, 0.4998, 0.597], ["N", 0.9997, 0.8294, 0.5971], ["N", 0.9999, 0.3303, 0.596], ["Ga", 0.166, 0.6667, 0.5551], ["Ga", 0.3339, 0.0011, 0.5551], ["Ga", 0.1687, 0.1682, 0.5541], ["Ga", 0.3341, 0.4994, 0.5551], ["Ga", 0.5007, 0.8348, 0.5552], ["Ga", 0.5005, 0.334, 0.5564], ["Ga", 0.6669, 0.6648, 0.5554], ["Ga", 0.8333, 0.0005, 0.5533], ["Ga", 0.667, 0.1681, 0.5553], ["Ga", 0.833, 0.4993, 0.5552], ["Ga", 0.9994, 0.831, 0.5544], ["Ga", 0.9999, 0.333, 0.5543], ["N", 0.0, 0.5, 0.5408], ["N", 0.1667, 0.8333, 0.5408], ["N", 0.0, 0.0, 0.5408], ["N", 0.1667, 0.3333, 0.5408], ["N", 0.3333, 0.6667, 0.5408], ["N", 0.3333, 0.1667, 0.5408], ["N", 0.5, 0.5, 0.5408], ["N", 0.6667, 0.8333, 0.5408], ["N", 0.5, 0.0, 0.5408], ["N", 0.6667, 0.3333, 0.5408], ["N", 0.8333, 0.6667, 0.5408], ["N", 0.8333, 0.1667, 0.5408], ["Ga", 0.0, 0.5, 0.4982], ["Ga", 0.1667, 0.8333, 0.4982], ["Ga", 0.0, 0.0, 0.4982], ["Ga", 0.1667, 0.3333, 0.4982], ["Ga", 0.3333, 0.6667, 0.4982], ["Ga", 0.3333, 0.1667, 0.4982], ["Ga", 0.5, 0.5, 0.4982], ["Ga", 0.6667, 0.8333, 0.4982], ["Ga", 0.5, 0.0, 0.4982], ["Ga", 0.6667, 0.3333, 0.4982], ["Ga", 0.8333, 0.6667, 0.4982], ["Ga", 0.8333, 0.1667, 0.4982], ["N", 0.1667, 0.6667, 0.4842], ["N", 0.3333, 1.0, 0.4842], ["N", 0.1667, 0.1667, 0.4842], ["N", 0.3333, 0.5, 0.4842], ["N", 0.5, 0.8333, 0.4842], ["N", 0.5, 0.3333, 0.4842], ["N", 0.6667, 0.6667, 0.4842], ["N", 0.8333, 1.0, 0.4842], ["N", 0.6667, 0.1667, 0.4842], ["N", 0.8333, 0.5, 0.4842], ["N", 0.0, 0.8333, 0.4842], ["N", 1.0, 0.3333, 0.4842], ["Ga", 0.1667, 0.6667, 0.4416], ["Ga", 0.3333, 1.0, 0.4416], ["Ga", 0.1667, 0.1667, 0.4416], ["Ga", 0.3333, 0.5, 0.4416], ["Ga", 0.5, 0.8333, 0.4416], ["Ga", 0.5, 0.3333, 0.4416], ["Ga", 0.6667, 0.6667, 0.4416], ["Ga", 0.8333, 1.0, 0.4416], ["Ga", 0.6667, 0.1667, 0.4416], ["Ga", 0.8333, 0.5, 0.4416], ["Ga", 0.0, 0.8333, 0.4416], ["Ga", 1.0, 0.3333, 0.4416], ["N", 0.0, 0.5, 0.4276], ["N", 0.1667, 0.8333, 0.4276], ["N", 0.0, 0.0, 0.4276], ["N", 0.1667, 0.3333, 0.4276], ["N", 0.3333, 0.6667, 0.4276], ["N", 0.3333, 0.1667, 0.4276], ["N", 0.5, 0.5, 0.4276], ["N", 0.6667, 0.8333, 0.4276], ["N", 0.5, 0.0, 0.4276], ["N", 0.6667, 0.3333, 0.4276], ["N", 0.8333, 0.6667, 0.4276], ["N", 0.8333, 0.1667, 0.4276], ["Ga", 0.0, 0.5, 0.385], ["Ga", 0.1667, 0.8333, 0.385], ["Ga", 0.0, 0.0, 0.385], ["Ga", 0.1667, 0.3333, 0.385], ["Ga", 0.3333, 0.6667, 0.385], ["Ga", 0.3333, 0.1667, 0.385], ["Ga", 0.5, 0.5, 0.385], ["Ga", 0.6667, 0.8333, 0.385], ["Ga", 0.5, 0.0, 0.385], ["Ga", 0.6667, 0.3333, 0.385], ["Ga", 0.8333, 0.6667, 0.385], ["Ga", 0.8333, 0.1667, 0.385], ["N", 0.1667, 0.6667, 0.371], ["N", 0.3333, 1.0, 0.371], ["N", 0.1667, 0.1667, 0.371], ["N", 0.3333, 0.5, 0.371], ["N", 0.5, 0.8333, 0.371], ["N", 0.5, 0.3333, 0.371], ["N", 0.6667, 0.6667, 0.371], ["N", 0.8333, 1.0, 0.371], ["N", 0.6667, 0.1667, 0.371], ["N", 0.8333, 0.5, 0.371], ["N", 0.0, 0.8333, 0.371], ["N", 1.0, 0.3333, 0.371], ["H", 0.3333, 1.0, 0.3488], ["H", 0.1667, 0.1667, 0.3488], ["H", 0.3333, 0.5, 0.3488], ["H", 0.5, 0.8333, 0.3488], ["H", 0.6667, 0.6667, 0.3488], ["H", 0.6667, 0.1667, 0.3488], ["H", 0.8333, 0.5, 0.3488], ["H", 0.0, 0.8333, 0.3488], ["H", 1.0, 0.3333, 0.3488], ["Ga", 0.9981, 0.5039, 0.0019], ["Ga", 0.1642, 0.8351, 0.0039], ["Ga", 0.9994, 0.9986, 0.0017], ["Ga", 0.1663, 0.326, 0.9995], ["Ga", 0.325, 0.6656, 0.9989], ["Ga", 0.3367, 0.165, 0.0015], ["Ga", 0.4966, 0.5023, 0.9991], ["Ga", 0.662, 0.832, 0.0014], ["Ga", 0.5018, 0.9992, 0.9981], ["Ga", 0.6674, 0.334, 0.9996], ["Ga", 0.831, 0.6701, 0.9969], ["Ga", 0.8332, 0.1695, 0.9988], ["N", 0.1622, 0.6673, 0.016], ["N", 0.3365, 0.9982, 0.0147], ["N", 0.1672, 0.1647, 0.0153], ["N", 0.3289, 0.4981, 0.013], ["N", 0.4937, 0.8308, 0.0139], ["N", 0.5017, 0.3374, 0.0136], ["N", 0.6642, 0.6653, 0.0135], ["N", 0.833, 0.0026, 0.0134], ["N", 0.6663, 0.1665, 0.0136], ["N", 0.8308, 0.5034, 0.0135], ["N", 0.9952, 0.8314, 0.0147], ["N", 0.002, 0.3353, 0.0124], ["Ga", 0.1667, 0.6665, 0.0575], ["Ga", 0.3349, 0.0, 0.0569], ["Ga", 0.167, 0.1667, 0.0571], ["Ga", 0.333, 0.4999, 0.0559], ["Ga", 0.4984, 0.8332, 0.0562], ["Ga", 0.5008, 0.3347, 0.0562], ["Ga", 0.6667, 0.666, 0.056], ["Ga", 0.8332, 0.0007, 0.0563], ["Ga", 0.6662, 0.1663, 0.0561], ["Ga", 0.8325, 0.5011, 0.0561], ["Ga", 0.9983, 0.8322, 0.0569], ["Ga", 0.0005, 0.3334, 0.0561], ["N", 0.0, 0.5, 0.0705], ["N", 0.1667, 0.8333, 0.0705], ["N", 0.0, 0.0, 0.0705], ["N", 0.1667, 0.3333, 0.0705], ["N", 0.3333, 0.6667, 0.0705], ["N", 0.3333, 0.1667, 0.0705], ["N", 0.5, 0.5, 0.0705], ["N", 0.6667, 0.8333, 0.0705], ["N", 0.5, 0.0, 0.0705], ["N", 0.6667, 0.3333, 0.0705], ["N", 0.8333, 0.6667, 0.0705], ["N", 0.8333, 0.1667, 0.0705], ["Ga", 0.0, 0.5, 0.1132], ["Ga", 0.1667, 0.8333, 0.1132], ["Ga", 0.0, 0.0, 0.1132], ["Ga", 0.1667, 0.3333, 0.1132], ["Ga", 0.3333, 0.6667, 0.1132], ["Ga", 0.3333, 0.1667, 0.1132], ["Ga", 0.5, 0.5, 0.1132], ["Ga", 0.6667, 0.8333, 0.1132], ["Ga", 0.5, 0.0, 0.1132], ["Ga", 0.6667, 0.3333, 0.1132], ["Ga", 0.8333, 0.6667, 0.1132], ["Ga", 0.8333, 0.1667, 0.1132], ["N", 0.1667, 0.6667, 0.1271], ["N", 0.3333, 1.0, 0.1271], ["N", 0.1667, 0.1667, 0.1271], ["N", 0.3333, 0.5, 0.1271], ["N", 0.5, 0.8333, 0.1271], ["N", 0.5, 0.3333, 0.1271], ["N", 0.6667, 0.6667, 0.1271], ["N", 0.8333, 1.0, 0.1271], ["N", 0.6667, 0.1667, 0.1271], ["N", 0.8333, 0.5, 0.1271], ["N", 0.0, 0.8333, 0.1271], ["N", 1.0, 0.3333, 0.1271], ["Ga", 0.1667, 0.6667, 0.1698], ["Ga", 0.3333, 1.0, 0.1698], ["Ga", 0.1667, 0.1667, 0.1698], ["Ga", 0.3333, 0.5, 0.1698], ["Ga", 0.5, 0.8333, 0.1698], ["Ga", 0.5, 0.3333, 0.1698], ["Ga", 0.6667, 0.6667, 0.1698], ["Ga", 0.8333, 1.0, 0.1698], ["Ga", 0.6667, 0.1667, 0.1698], ["Ga", 0.8333, 0.5, 0.1698], ["Ga", 0.0, 0.8333, 0.1698], ["Ga", 1.0, 0.3333, 0.1698], ["N", 0.0, 0.5, 0.1837], ["N", 0.1667, 0.8333, 0.1837], ["N", 0.0, 0.0, 0.1837], ["N", 0.1667, 0.3333, 0.1837], ["N", 0.3333, 0.6667, 0.1837], ["N", 0.3333, 0.1667, 0.1837], ["N", 0.5, 0.5, 0.1837], ["N", 0.6667, 0.8333, 0.1837], ["N", 0.5, 0.0, 0.1837], ["N", 0.6667, 0.3333, 0.1837], ["N", 0.8333, 0.6667, 0.1837], ["N", 0.8333, 0.1667, 0.1837], ["Ga", 0.0, 0.5, 0.2264], ["Ga", 0.1667, 0.8333, 0.2264], ["Ga", 0.0, 0.0, 0.2264], ["Ga", 0.1667, 0.3333, 0.2264], ["Ga", 0.3333, 0.6667, 0.2264], ["Ga", 0.3333, 0.1667, 0.2264], ["Ga", 0.5, 0.5, 0.2264], ["Ga", 0.6667, 0.8333, 0.2264], ["Ga", 0.5, 0.0, 0.2264], ["Ga", 0.6667, 0.3333, 0.2264], ["Ga", 0.8333, 0.6667, 0.2264], ["Ga", 0.8333, 0.1667, 0.2264], ["N", 0.1667, 0.6667, 0.2403], ["N", 0.3333, 1.0, 0.2403], ["N", 0.1667, 0.1667, 0.2403], ["N", 0.3333, 0.5, 0.2403], ["N", 0.5, 0.8333, 0.2403], ["N", 0.5, 0.3333, 0.2403], ["N", 0.6667, 0.6667, 0.2403], ["N", 0.8333, 1.0, 0.2403], ["N", 0.6667, 0.1667, 0.2403], ["N", 0.8333, 0.5, 0.2403], ["N", 0.0, 0.8333, 0.2403], ["N", 1.0, 0.3333, 0.2403], ["H", 0.3333, 1.0, 0.2625], ["H", 0.1667, 0.1667, 0.2625], ["H", 0.3333, 0.5, 0.2625], ["H", 0.5, 0.8333, 0.2625], ["H", 0.6667, 0.6667, 0.2625], ["H", 0.6667, 0.1667, 0.2625], ["H", 0.8333, 0.5, 0.2625], ["H", 0.0, 0.8333, 0.2625], ["H", 1.0, 0.3333, 0.2625], ["O", 0.6701, 0.5148, 0.9124], ["O", 0.8615, 0.4788, 0.8883], ["O", 0.8812, 0.9347, 0.7755], ["Y", 0.0081, 0.9425, 0.7368], ["Si", 0.6347, 0.609, 0.8498], ["Y", 0.3303, 0.9664, 0.9328], ["O", 0.3862, 0.443, 0.779], ["N", 0.4963, 0.982, 0.7702], ["Si", 0.0508, 0.2429, 0.7649], ["O", 0.7489, 0.5017, 0.7506], ["N", 0.2863, 0.5877, 0.8064], ["O", 0.4805, 0.5643, 0.8361], ["Si", 0.5366, 0.7385, 0.7293], ["Si", 0.21, 0.1959, 0.8889], ["N", 0.0443, 0.9117, 0.8183], ["O", 0.8872, 0.7308, 0.7182], ["N", 0.6851, 0.3633, 0.6554], ["Y", 0.2691, 0.8231, 0.7498], ["Y", 0.0822, 0.5873, 0.8721], ["N", 0.0659, 0.3945, 0.8512], ["O", 0.6078, 0.1316, 0.8196], ["O", 0.0495, 0.18, 0.8877], ["O", 0.6446, 0.4677, 0.8555], ["N", 0.1379, 0.4234, 0.7621], ["Si", 0.1641, 0.0049, 0.6633], ["O", 0.1976, 0.786, 0.7988], ["O", 0.9888, 0.5347, 0.9605], ["Si", 0.1808, 0.1371, 0.9484], ["Si", 0.8665, 0.9958, 0.6607], ["Si", 0.8461, 0.4878, 0.6657], ["O", 0.5004, 0.5544, 0.6553], ["O", 0.0126, 0.9962, 0.6483], ["O", 0.3908, 0.6676, 0.7504], ["Y", 0.6459, 0.6871, 0.9296], ["N", 0.3312, 0.1494, 0.961], ["O", 0.8343, 0.1854, 0.9583], ["Si", 0.4616, 0.812, 0.8866], ["Y", 0.3689, 0.8531, 0.6783], ["Si", 0.9855, 0.3082, 0.6617], ["N", 0.5102, 0.7548, 0.6932], ["O", 0.6743, 0.3383, 0.9595], ["O", 0.0356, 0.0075, 0.9619], ["Y", 0.8199, 0.9182, 0.8691], ["Y", 0.0989, 0.5088, 0.7175], ["Si", 0.4247, 0.6801, 0.828], ["N", 0.096, 0.1815, 0.7946], ["O", 0.8782, 0.1846, 0.7639], ["O", 0.0737, 0.1737, 0.7344], ["O", 0.1541, 0.8171, 0.9627], ["O", 0.9848, 0.6426, 0.8358], ["N", 0.3035, 0.1602, 0.6542], ["N", 0.2663, 0.6394, 0.9601], ["O", 0.6528, 0.8923, 0.7414], ["Y", 0.9825, 0.8428, 0.9249], ["Y", 0.5123, 0.2052, 0.6813], ["O", 0.7782, 0.7126, 0.8311], ["O", 0.8233, 0.9023, 0.9164], ["Si", 0.1882, 0.9283, 0.7998], ["O", 0.8621, 0.0195, 0.8267], ["O", 0.3998, 0.0071, 0.7173], ["O", 0.5964, 0.6307, 0.7283], ["O", 0.5001, 0.034, 0.6515], ["Y", 0.7174, 0.7023, 0.6865], ["Y", 0.8473, 0.3591, 0.9317], ["O", 0.2227, 0.7219, 0.708], ["Si", 0.5213, 0.1025, 0.7427], ["Y", 0.2335, 0.266, 0.6945], ["Y", 0.2811, 0.4864, 0.9312], ["Si", 0.7005, 0.4396, 0.886], ["O", 0.481, 0.5039, 0.9576], ["O", 0.1727, 0.9532, 0.7649], ["O", 0.6055, 0.2716, 0.8951], ["O", 0.1406, 0.0163, 0.6972], ["O", 0.3302, 0.6636, 0.6504], ["O", 0.8284, 0.2032, 0.8898], ["Y", 0.233, 0.3467, 0.8258], ["Y", 0.8073, 0.1097, 0.72], ["O", 0.6276, 0.9301, 0.8808], ["Y", 0.6155, 0.1171, 0.8654], ["O", 0.174, 0.8694, 0.6518], ["O", 0.4511, 0.7095, 0.9125], ["O", 0.8534, 0.6383, 0.6539], ["O", 0.9558, 0.8116, 0.8739], ["Si", 0.9762, 0.0156, 0.8042], ["O", 0.3642, 0.713, 0.8594], ["N", 0.0304, 0.6178, 0.7515], ["O", 0.4183, 0.934, 0.8921], ["O", 0.8558, 0.9579, 0.6951], ["O", 0.7399, 0.85, 0.6475], ["O", 0.3264, 0.3403, 0.9062], ["O", 0.651, 0.6988, 0.8784], ["O", 0.8838, 0.5073, 0.7011], ["Si", 0.1392, 0.6674, 0.9494], ["O", 0.1743, 0.2825, 0.9583], ["O", 0.1345, 0.3221, 0.6504], ["N", 0.9722, 0.4518, 0.6517], ["O", 0.3406, 0.0489, 0.8122], ["O", 0.511, 0.0029, 0.9572], ["Si", 0.3075, 0.53, 0.7732], ["O", 0.0658, 0.4156, 0.9089], ["Y", 0.059, 0.56, 0.7958], ["Si", 0.888, 0.5939, 0.7329], ["Si", 0.4888, 0.1017, 0.7941], ["Y", 0.5307, 0.4145, 0.7505], ["O", 0.135, 0.7122, 0.9153], ["Si", 0.9459, 0.7655, 0.8395], ["Y", 0.6936, 0.9761, 0.7882], ["O", 0.2582, 0.2109, 0.8559], ["O", 0.5625, 0.8197, 0.8194], ["O", 0.2876, 0.488, 0.6952], ["O", 0.6526, 0.1744, 0.7193], ["O", 0.8303, 0.7024, 0.9574], ["O", 0.6482, 0.8347, 0.9623], ["Si", 0.4039, 0.6059, 0.674], ["Si", 0.0003, 0.296, 0.8813], ["N", 0.5113, 0.2155, 0.7669], ["Y", 0.5009, 0.3337, 0.9358], ["Y", 0.6994, 0.0009, 0.9342], ["O", 0.9825, 0.2959, 0.6969], ["N", 0.1814, 0.0673, 0.9138], ["O", 0.4345, 0.3147, 0.7092], ["N", 0.8593, 0.1404, 0.6509]]}, "definitions": "The barrier for holes is the channel's valence edge less the insulator's, and that for electrons is the insulator's conduction edge less the channel's. By our own rule, the glass's valence edge passes over one filled level for every 20 anions, which in oxides usually puts it 0.2 to 0.7 eV under the highest, and with nitrogen can put it further. Its conduction edge passes over up to as many empty levels that are spread over fewer than ten atoms.", "run_times": ["r²SCAN and HSE06 on the channel's crystal (4 atoms): 11 s on 16 vCPUs (Intel Xeon).", "melt, quench and vibrations of the glass with PET-MAD, 6 runs (109 atoms): 2,587 to 2,685 s each on 4 vCPUs (AMD EPYC).", "r²SCAN relaxation of the glass in the DFT code, 6 runs (109 atoms): 189 to 656 s each on 16 vCPUs (AMD EPYC, Intel Xeon).", "levels of the glass in the DFT code, once with HSE06 and twice with dielectric-dependent PBE0, 6 runs (109 atoms): 185 to 458 s each on 16 vCPUs (AMD EPYC, Intel Xeon).", "melt and quench of the insulator on the channel with PET-MAD, 10 runs (290 atoms): 515 to 1,309 s each on 16 vCPUs (AMD EPYC, Intel Xeon).", "r²SCAN relaxation of the stack in the DFT code, 10 runs (380 atoms): 446 to 1,034 s each on 16 vCPUs (Intel Xeon)."]}